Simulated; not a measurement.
{"formula": "Hf2MnAl", "space_group": "P4/mmm", "property": "optical response and colour of a metal", "method": {"name": "r²SCAN", "program": "dft", "known_error": "In our tests on 21 metals, its reflectance near 633 nm missed the measured one by 4 percentage points in the median, but by 19 to 28 in copper, TiN and AuAl₂, and in an earlier test by 38 in VN."}, "notes": ["The spectrum is that of independent particles, without local fields or spin–orbit coupling. The free electrons' damping isn't calculated, but taken as 0.1 eV. The transitions between bands are smeared by 0.1 eV, and their lifetimes, which would smooth peaks and dips, are left out.", "A reflectance is a flat surface's at normal incidence, and the colour is that of its mirror reflection in daylight. They and ε are means over polarisations. The film is free-standing and has that mean ε, and the sunlight is AM1.5G. The sphere is far smaller than the wavelength, and a value for a range is a mean over photon energy.", "The lowest plasmon is taken as the first energy at which ε₁ rises through zero with an ε₂ under 2, or under 5 if that zero is sharp. The strongest peak of energy loss can lie far higher. Over 8 eV ε₁ often grazes zero, so the plasmon can be many eV wide, and another zero could have counted. Its energy hasn't been tested against measurement."], "structure": {"cell": {"a": 3.234, "c": 6.517}, "sites": [["Hf", "2g", 0, 0, 0.2298], ["Mn", "1c", 0.5, 0.5, 0], ["Al", "1d", 0.5, 0.5, 0.5]], "relaxed_in": "r²SCAN", "starting_structure": "a calculated one from the Alexandria database"}, "values": {"unscreened_plasma_energy_of_free_electrons_eV": 2.66, "polarisation_of_plasmon_and_onset": "none, as they are those of the mean ε", "lowest_plasmon_eV": 16.54, "interband_onset_eV": null, "reflectance_percent": {"450 nm": 61, "550 nm": 55, "633 nm": 55, "650 nm": 54}, "permittivity_at_633_nm": {"ε1": 19, "ε2": 28}, "interband_ε2": {"0.5 eV": 25, "0.75 eV": 18, "1 eV": 16, "1.25 eV": 19, "1.5 eV": 21, "2 eV": 28, "3 eV": 27, "5 eV": 11}, "colour_CIELAB": {"L*": 79, "a*": 0, "b*": -4, "C*": 4}, "sunlight_absorbed_by_an_opaque_piece_percent": 46, "daylight_through_a_10_nm_film_percent": 14, "width_of_hyperbolic_range_eV": 0.0, "absorption_of_a_small_sphere_in_water_um2_per_um3": {"400 to 700 nm": 7.1, "700 to 1350 nm": 2.7}, "mean_interband_ε2_from_800_to_2500_nm": 19}, "ground_state": {"method": "r²SCAN", "program": "dft", "energy_above_hull_meV_per_atom": 90, "magnetic_order": "none"}, "notes_on_the_results": {"notes": ["The free electrons' plasma energy is 2.66 eV (2.6 across c and 2.7 along c). The mean ε₁ first rises through zero at 0.46 eV, but with an ε₂ of 34 that is too damped to count as a plasmon. The lowest zero that is sharp, or has little loss, is the plasmon at 16.54 eV.", "Up to 8 eV, the mean ε₂ of the transitions between bands has a local peak of 35 at 2.7 eV. It is already over 1 at 0.3 eV, the lowest energy that is looked at, so no onset is given. A clear window, in which it stays under 1 just above the plasmon, is looked for only where the plasmon lies under 5 eV.", "At 633 nm, depending on the polarisation, it reflects 56% across c and 52% along c, a contrast of 3 points by the unrounded values.", "The absorption of a small sphere of it in water has no strong, clear peak between 0.5 and 5 eV, but rises to 50 μm² per μm³ by 5 eV. The sphere's plasmon needs ε₁ near −3.5 and a small ε₂.", "From 3.00 eV to 3.16 eV, ε₁ is negative for one polarisation and positive for another. But to count as hyperbolic it has to be larger in size than ε₂ in both, and no such range is 0.05 eV wide. Within that stretch it comes nearest at 3.08 eV, where ε is 0.54 + 26i across c and −5.9 + 29i along c."]}, "run_times": {"this_property": ["r²SCAN single point with independent-particle optics (4 atoms, 968 k-points, 484-point k-mesh for the optics, 72 bands, k·p interpolation between the k-points): 83 s on 4 vCPUs (Intel Xeon)."]}}